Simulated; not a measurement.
{"formula": "Y3Ag2Al3", "space_group": "Cmcm", "property": "relaxed structure and formation energy", "method": {"name": "r²SCAN", "program": "dft", "known_error": "On alloys and other crystals with few anions or none in our tests, it missed measured formation enthalpies by 0.05 eV per atom and volumes by 1.5% on average. Its competing phases and elements may have used any of our builds. Put on one zero, their energies agreed within 0.13 meV per atom in nine of ten, but about one magnetic run in fifty ended in another state."}, "notes": ["A learned potential took the relaxation's first steps, and DFT finished it. No distortion of lower symmetry was looked for, except any that an order of spins or orbitals brings, so the crystal may be unstable against one.", "The hull is built from a list of measured and predicted phases of these elements, in the same method. Most of those were relaxed by a learned potential and then loosely by DFT, which in a few left the potential's cell as it was.", "In our tests the cohesive energies of 22 transition metals missed by 0.4 eV per atom on average, and a compound carries its elements' errors in proportion.", "The states at the Fermi level are averaged over about 0.1 eV.", "A label such as Y1 counts that element's sites, in the structure's order.", "The formation energy is relative to hcp Y (ferromagnetic in r²SCAN, unlike the real metal; the moments lower that metal by about 40 meV per Y atom), fcc Ag and fcc Al.", "Our list of phases has no other structure of this formula, so none was compared."], "values": {"formation_energy_eV_per_atom": -0.449, "energy_above_hull_meV_per_atom": 25, "cohesive_energy_eV_per_atom": 4.06, "band_gap_eV": 0.0, "states_at_fermi_level_per_eV_per_atom": 0.57, "unenhanced_sommerfeld_coefficient_mJ_per_K2_per_mol_of_atoms": 1.35, "density_g_per_cm3": 5.21, "volume_Å3_per_atom": 22.43, "magnetic_order": "none", "dimensions_of_bonding": 3, "is_polar": false, "nearest_neighbours_Å": {"Ag–Al": 2.62, "Y–Al": 3.14}, "neighbours": {"Y1": "5 Al (1 at 3.14, 2 at 3.16 and 2 at 3.17 Å), 4 Ag at 3.26 Å and 6 Y (2 at 3.60 and 4 at 3.91 Å)", "Y2": "7 Al at 3.15 to 3.38 Å, 4 Ag (1 at 3.15, 2 at 3.16 and 1 at 3.35 Å) and 4 Y (1 at 3.60, 1 at 3.78 and 2 at 3.91 Å)", "Ag": "4 Al (2 at 2.62, 1 at 2.70 and 1 at 2.83 Å) and 6 Y at 3.15 to 3.35 Å", "Al1": "2 Ag at 2.70 Å (112° apart) and 7 Y (1 at 3.14, 4 at 3.15 and 2 at 3.17 Å)", "Al2": "3 Ag (2 at 2.62 and 1 at 2.83 Å), 1 Al at 2.67 Å and 6 Y (3 at 3.16, 2 at 3.30 and 1 at 3.38 Å)"}, "shortest_distances_of_other_pairs_Å": {"Ag–Ag": 3.84}, "lowest_mixture_of_other_formulas": [{"formula": "YAl2", "space_group": "Fd-3m", "share_of_atoms": 0.375, "formation_energy_eV_per_atom": -0.581, "structure_is_from": "the Materials Project"}, {"formula": "YAgAl", "space_group": "Imm2", "share_of_atoms": 0.375, "formation_energy_eV_per_atom": -0.469, "structure_is_by_analogy": true}, {"formula": "YAg", "space_group": "Pm-3m", "share_of_atoms": 0.25, "formation_energy_eV_per_atom": -0.323, "structure_is_from": "the Materials Project"}], "energy_above_that_mixture_meV_per_atom": 25}, "structure": {"cell": {"a": 4.498, "b": 10.734, "c": 14.863}, "sites": [["Y", "4c", 0, 0.1375, 0.25], ["Y", "8f", 0, 0.4115, 0.11], ["Ag", "8f", 0, 0.2953, 0.5993], ["Al", "4c", 0, 0.8454, 0.25], ["Al", "8f", 0, 0.1127, 0.038]], "relaxed_in": "r²SCAN", "before_relaxation": {"source": "a calculated one from the Alexandria database", "space_group": "Cmcm", "cell": {"a": 4.509, "b": 10.806, "c": 14.861}, "sites": [["Y", "4c", 0, 0.1387, 0.25], ["Y", "8f", 0, 0.4134, 0.1105], ["Ag", "8f", 0, 0.2935, 0.5988], ["Al", "4c", 0, 0.8484, 0.25], ["Al", "8f", 0, 0.1115, 0.0385]]}}, "notes_on_the_results": {"notes": ["The relaxed crystal is itself among the listed phases, one from Alexandria.", "No lower state came from starting with parallel or opposed spins."]}, "run_times": {"relaxation_and_ground_state": ["The learned potential PET-MAD, first guess at the structure, which DFT may not use (16 atoms): 11 s on 4 vCPUs (AMD EPYC).", "r²SCAN single point, 2 runs (16 atoms): 13 s (96 k-points, light settings) and 46 s (30 k-points, spin-polarised) on 4 vCPUs (AMD EPYC).", "r²SCAN single point, 9 runs: from 8 s (16 atoms, 96 k-points, spin-polarised, light settings) to 42 s (32 atoms, 48 k-points, spin-polarised, light settings) on 16 vCPUs (AMD EPYC), summing to 2.7 min.", "r²SCAN relaxation (16 atoms, 120 k-points, 6 steps): 15 s on 16 vCPUs (AMD EPYC).", "r²SCAN single point with band energies (16 atoms, 180 k-points, bands at 150 k-points): 19 s on 16 vCPUs (AMD EPYC).", "Together these used 57 vCPU-minutes."]}}